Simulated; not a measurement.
{"formula": "VS2Cl2", "space_group": "C2/m", "property": "Bader charges", "method": {"name": "r²SCAN+rVV10, with Bader's analysis of the density", "program": "our DFT code", "known_error": "In our tests on over 100 crystals, our DFT code's and VASP's mean charges of an element differed by 0.01 e in the median, and by about 0.3 e at most, in perchlorates, where our DFT code's match a calculation with all the electrons."}, "notes": ["A Bader charge is not an oxidation state: in a salt it's usually smaller, and in an alloy it also counts how the atoms share the space.", "Our own script averages the atoms' charges, and gives any maximum of the density on a bond between two like atoms of a non-metal or metalloid to those atoms.", "The remaining notes are on the crystal's structure and ground state.", "Without a U, the gap in r²SCAN+rVV10 of a compound with moments on an open d shell can be several times too narrow.", "r²SCAN+rVV10 can choose the wrong magnetic order, or give one to a crystal that really has none."], "structure": {"cell": {"a": 6.129, "b": 11.048, "c": 6.548, "beta": 112.01}, "sites": [["V", "4g", 0, 0.1394, 0], ["S", "4i", 0.1368, 0, 0.3103], ["S", "4i", 0.327, 0, 0.1236], ["Cl", "8j", 0.2229, 0.2116, 0.7694]], "relaxed_in": "r²SCAN+rVV10", "starting_structure": "a calculated one from the Alexandria database"}, "values": {"mean_charges_e": {"V": 1.65, "S": -0.25, "Cl": -0.58}, "mean_basin_volumes_Å3": {"V": 8.7, "S": 22.3, "Cl": 24.7}}, "ground_state": {"method": "r²SCAN+rVV10", "program": "our DFT code", "energy_above_hull_meV_per_atom": 39, "magnetic_order": "antiferromagnetic"}, "run_times": {"this_property": ["Our DFT code, r²SCAN+rVV10 single point with Bader charges (20 atoms, 90 k-points, spin-polarised): 50 s on 16 vCPUs (Intel Xeon)."]}}